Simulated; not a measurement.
{"formula": "YFeB", "space_group": "P4/nmm", "property": "magnetic moments under pressure", "method": {"name": "r²SCAN+rVV10, from cells of slightly less and more volume with the shape and atoms relaxed, at 0 K", "program": "dft", "known_error": "In our tests of r²SCAN on three strongly magnetic metals, the net moment's fall with pressure was within 12% of the measured one in two of them, but three times too small in YFe₂, and in 29 crystals whose d ln m/d ln V was 1 or more, another meta-GGA found no magnetic order in half, and typically differed by a factor of two in the rest."}, "notes": ["Its molecules, chains or layers are only weakly bound to one another, so the modulus, and any slope per GPa, is rough.", "The remaining notes are on the crystal's structure and ground state.", "r²SCAN puts the magnetic metals Cr, Fe and Co too low in energy beside many of their compounds, so one that has been made can seem unstable, most of all where that element is among its competing phases.", "r²SCAN+rVV10 can give a metal moments that are too large, or that the real one lacks, and can choose the wrong order."], "caution": "The crystal's structure or ground state is in some doubt; see the notes after the results.", "values": {"log_moment_slope_with_log_volume": 0.43, "hydrostatic_bulk_modulus_GPa": 86.2}, "structure": {"origin_choice": 2, "cell": {"a": 3.433, "c": 8.01}, "sites": [["Y", "2c", 0.25, 0.25, 0.3078], ["Fe", "2a", 0.75, 0.25, 0], ["B", "2c", 0.25, 0.25, 0.8516]], "relaxed_in": "r²SCAN+rVV10", "starting_structure": "a calculated one, made by putting other elements into a structure from the Materials Project or the Crystallography Open Database and relaxing it with the learned potential PET-OMat"}, "ground_state": {"method": "r²SCAN+rVV10", "program": "dft", "energy_above_hull_meV_per_atom": 19, "magnetic_order": "ferromagnetic", "kind_of_order_is_decided_in_this_method": false}, "notes_on_the_results": {"notes": ["With 2% less and more volume (steps of 0.02 in ln V), and the shape and atoms relaxed, in the same magnetic order, the pressure changes by +1.81 and −1.64 GPa, which is a bulk modulus of 86.2 GPa. Each 1% of volume changes a by 0.19% and c by 0.63%.", "The integral of the spin density's size, which is 0.71 μB per atom, changes by −0.75% when squeezed and by +0.97% when stretched, so d ln m/d ln V is 0.43. The net moment changes by −0.001 and +0.012 μB per formula unit.", "The remaining notes are on the crystal's structure and ground state.", "The magnetic order is undecided, since the lowest states are too close to rank with confidence."]}, "run_times": {"this_property": ["r²SCAN+rVV10 relaxation in a fixed cell, 7 runs (6 atoms, 968 k-points, spin-polarised): from 11 s (3 steps) to 16 s (4 steps) on 16 vCPUs (AMD EPYC), summing to 92 s."]}}